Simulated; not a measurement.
{"formula": "NaSrHfSbO6", "space_group": "F-43m", "property": "effective masses", "method": {"name": "r²SCAN without spin–orbit coupling or phonons, as the bare bands' conductivity masses, averaged over each edge's carriers at 300 K", "program": "The DFT code and BoltzTraP2 26.3.1", "known_error": "In our tests against HSE06 with spin–orbit coupling, r²SCAN's mean masses were 8% off for the electrons of 12 semiconductors and 13% off for the holes of nine, which were mostly too light."}, "notes": ["The distance to the next band is the least at one k-point, among the states within 0.1 eV of the edge.", "The remaining notes are on the crystal's structure and ground state.", "The gap in r²SCAN is typically 20 to 30% too narrow, by our tests."], "values": {"electron_mass_mₑ": 0.39, "electron_density_of_states_mass_mₑ": 0.39, "effective_density_of_conduction_states_at_300_K_per_cm3": 6.1e+18, "conduction_bottom_at": "Γ", "distance_to_the_next_conduction_band_eV": 1.19, "hole_mass_mₑ": 2.0, "hole_density_of_states_mass_mₑ": 7.6, "effective_density_of_valence_states_at_300_K_per_cm3": 5.3e+20, "valence_top_at": "Γ", "distance_to_the_next_valence_band_eV": 0.0}, "structure": {"cell": {"a": 8.035}, "sites": [["Na", "4a", 0, 0, 0], ["Sr", "4b", 0.5, 0.5, 0.5], ["Hf", "4c", 0.25, 0.25, 0.25], ["Sb", "4d", 0.75, 0.75, 0.75], ["O", "24g", 0.5054, 0.25, 0.25]], "relaxed_in": "r²SCAN", "starting_structure": "a calculated one from the Materials Project"}, "ground_state": {"method": "r²SCAN", "program": "dft", "energy_above_hull_meV_per_atom": 9, "magnetic_order": "none"}, "notes_on_the_results": {"notes": ["Three bands meet at the valence top, to within 5 meV."]}, "run_times": {"this_property": ["r²SCAN single point with band energies, 3 runs (10 atoms, 4×4×4 k-mesh): from 7 s (bands at 11 k-points) to 36 s (bands at 122 k-points) on 4 vCPUs (Intel Xeon), summing to 53 s.", "r²SCAN single point with band energies, 3 runs (10 atoms, 4×4×4 k-mesh): from 9 s (bands at 187 k-points) to 19 s (bands at 320 k-points) on 16 vCPUs (Intel Xeon), summing to 38 s.", "BoltzTraP2, band interpolation and Boltzmann transport (10 atoms, 4 bands, 314 irreducible k-points): 11 s on 4 vCPUs (AMD EPYC).", "Together these used 14 vCPU-minutes."]}}